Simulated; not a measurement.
{"material": "amorphous ZrSiO₄", "defect": "interstitial B", "method": "These results are calculated by density functional theory, in the hybrid HSE06 unless a key names another functional. The film is modelled by 6 periodic cells, with no surface, which were chosen from 8 for a low energy, a wide gap and few dangling bonds. First the learned potential PET-MAD-S 1.6 quenched them from the melt at about 70 K/ps, with springs to keep hot anions from pairing. r²SCAN then aged each by keeping whichever of over 100 local disturbances lowered it, and r²SCAN+rVV10 relaxed it to zero stress. Plain r²SCAN then relaxed its atoms once more. Each site is a random hollow of a cell. The film only relaxes about the defect, and isn't melted or annealed with it, so an impurity that was there during growth may be bonded otherwise. The search can move the defect by a bond or more, and to another place at each charge. Our plane-wave PAW DFT code relaxed each charge at fixed volume and spin, first in r²SCAN (500 eV) from distorted starts and from the neighbouring charges' structures, and then in HSE06 (450 eV) from the best of those, at Γ. Spin–orbit coupling and zero-point motion are left out. Charged cells have Kumagai and Oba's correction, and vertical levels that of Gake et al., both in our own code, with the film's dielectric constants from perturbation theory in r²SCAN, at Γ in one to three of its cells.", "known_error": "In our tests, mostly on vacancies, H and main-group guests in oxides and nitrides, a site's thermodynamic level in HSE06 moved by 0.05 eV in VASP at the same structures (root mean square), by 0.2 in a cell four times as large, and by 0.2 with 60% more starts, which moved a mean of six sites by 0.1. Most hardly moved, and a few by 1 eV or more. Those starts moved HSE06's vertical levels by 0.4 eV, and formation energies in both HSE06 and r²SCAN by 0.2, apart from two sites in Si₃N₄. Where we compared them, HSE06's gaps of such cells lay from about 1.5 eV under measured ones (SiO₂ and AlN) to about 1 over (Nb₂O₅), so whether a level near an edge is in a real film's gap isn't settled.", "check_against_measurements": "In HSE06, eleven vertical levels in amorphous oxides were 0.9 eV from measured absorption, photoemission and detrapping energies (root mean square), which misses our bar of 0.6, though an absorption also has the attraction that these leave out. The error in a change was 1.2 eV, against 2.1 for predicting none. HSE06's thermodynamic levels in two silicate glasses failed against redox potentials in melts: under 80% of pairs were in order, and changes were worse than predicting none. A melt compensates each charge and these cells don't, and the errors follow the defect's charge, by about 1 eV for each unit.", "warnings": [], "definitions": "A level is the Fermi level at which two relaxed charges are equal in energy, whatever barrier lies between them. A vertical level keeps the atoms of its first charge, and has no attraction between electron and hole. Each method's edges are its own highest filled and lowest empty levels of the same cell with nothing added. They can be tail states, and they and the film's own traps can lie on the miscoordinated atoms that a fast quench leaves. U is the level at which a charge gains an electron less that at which it loses one. It is given only at sites where every carrier is on or beside the defect, and the spin on the B changes in both steps with no bond between anions made or broken, so its mean needn't be the difference of the mean levels. A carrier counts as spread if under about half of it lies in a sphere of 15 atoms' volume. So small a cell can't hold a shallow, hydrogen-like state. A state with no unpaired electron is spin-restricted. Each method has its own state of each charge, which is the lowest that it found, except that one with a spread carrier has to be 0.7 eV lower to count, and one with a carrier trapped elsewhere 0.5 eV. Charges that weren't tried can be lower, as the film itself can trap further carriers. A bond is any contact within 0.45 Å of the covalent radii's sum that no third atom bridges at over 80°. Formation energies have the Fermi level at the method's own valence edge, and exchange atoms with α-rhombohedral B. They leave out what the glass itself gained, where undoing the defect shows a gain. If the B held all the change, its formal valence would be the charge. An atom's spin or share is that in its Voronoi cell.", "charges_tried": ["+3", "+2", "+1"], "site": "2 of 6", "place_angstrom": [2.15, 6.0, 10.92], "the_host_cells_atoms_by_number_of_bonds_in_r2scan": {"O": {"2": 32, "3": 39, "4": 1}, "Si": {"4": 18}, "Zr": {"5": 3, "6": 7, "7": 8}}, "structure_before_relaxing_made_from_the_r2scan_host": {"lattice_angstrom": [[11.028, 0.114, 0.381], [0.112, 11.26, 0.017], [0.367, 0.01, 11.612]], "positions_angstrom": {"O1": [5.9, 6.84, 2.68], "O2": [11.51, 11.15, 10.94], "O3": [-0.08, 6.08, 7.48], "O4": [7.45, 10.49, 5.19], "O5": [1.99, 9.55, 8.91], "O6": [4.42, 2.88, 4.65], "O7": [8.17, 1.47, 6.29], "O8": [6.18, 8.03, 11.2], "O9": [11.1, 9.07, 1.96], "O10": [3.85, 5.33, 5.72], "O11": [1.14, 10.84, 6.61], "O12": [5.14, 4.31, 2.47], "O13": [6.89, -0.25, 10.3], "O14": [5.23, 5.64, 10.82], "O15": [6.33, 10.91, 7.71], "O16": [4.76, 4.67, 8.41], "O17": [9.39, 10.22, 3.48], "O18": [1.28, 6.15, 5.4], "O19": [2.7, 10.31, 11.41], "O20": [9.18, 3.65, 7.45], "O21": [5.06, 1.32, 9.52], "O22": [7.92, 8.37, 1.56], "O23": [2.5, 5.04, 3.43], "O24": [4.96, 10.0, 1.11], "O25": [2.21, 4.19, 0.99], "O26": [0.69, 2.37, -0.25], "O27": [0.73, 9.95, 4.07], "O28": [0.64, 6.53, 1.48], "O29": [8.57, 1.56, 2.5], "O30": [10.12, 5.06, 4.32], "O31": [0.73, 7.97, 10.87], "O32": [3.21, 3.15, 10.12], "O33": [4.71, 0.4, 5.49], "O34": [3.58, 7.67, 10.35], "O35": [8.69, 6.06, 6.06], "O36": [5.48, 9.4, 3.85], "O37": [2.67, 9.38, 2.21], "O38": [9.8, 10.63, 6.08], "O39": [6.49, 1.42, 3.72], "O40": [2.38, 7.22, 7.5], "O41": [5.49, 8.11, 7.44], "O42": [6.31, 1.74, 0.93], "O43": [1.35, 2.84, 3.07], "O44": [0.28, 8.41, 6.22], "O45": [6.96, 8.01, 5.37], "O46": [8.93, 7.3, 3.62], "O47": [3.3, 7.43, 4.28], "O48": [8.22, 8.9, 7.86], "O49": [6.65, 3.68, 10.05], "O50": [3.56, 2.24, 7.54], "O51": [9.72, -0.35, 8.96], "O52": [9.34, 9.4, 11.16], "O53": [7.37, 5.11, 3.98], "O54": [0.77, 3.35, 5.64], "O55": [2.47, 0.75, 9.19], "O56": [6.58, 3.38, 6.86], "O57": [9.16, 0.73, 11.39], "O58": [6.99, 6.0, 8.78], "O59": [2.14, 1.23, 4.93], "O60": [10.07, 3.92, 1.77], "O61": [9.07, 3.21, 11.47], "O62": [11.26, 11.65, 2.22], "O63": [9.76, 5.94, 11.79], "O64": [7.19, 10.71, 2.08], "O65": [4.05, 1.13, 2.92], "O66": [3.71, 9.79, 6.68], "O67": [3.67, 7.16, 1.07], "O68": [7.88, 1.68, 8.68], "O69": [7.44, 4.88, 1.45], "O70": [4.62, 10.0, 9.46], "O71": [3.1, 1.89, 0.81], "O72": [10.48, 1.61, 4.68], "Si73": [2.78, 5.98, 4.74], "Si74": [9.98, 10.76, 10.54], "Si75": [8.7, 5.94, 4.43], "Si76": [4.84, 7.13, 11.24], "Si77": [7.92, 2.66, 7.37], "Si78": [7.03, 1.06, 2.18], "Si79": [4.93, 1.39, 4.27], "Si80": [2.52, 2.94, 11.58], "Si81": [6.42, 5.31, 2.64], "Si82": [0.9, 2.18, 4.51], "Si83": [8.86, 4.54, 0.78], "Si84": [5.93, 5.01, 9.49], "Si85": [1.97, 10.68, 10.0], "Si86": [0.98, 7.07, 6.77], "Si87": [5.77, 11.04, 9.24], "Si88": [3.6, 1.94, 9.15], "Si89": [0.27, 9.91, 5.64], "Si90": [10.96, 10.26, 3.03], "Zr91": [4.66, 3.81, 6.65], "Zr92": [7.49, 2.06, 10.69], "Zr93": [2.79, 0.36, 6.58], "Zr94": [4.33, 8.17, 2.81], "Zr95": [1.81, 8.16, 0.52], "Zr96": [3.41, 11.06, 1.43], "Zr97": [10.44, 4.83, 6.52], "Zr98": [10.13, 1.74, 1.04], "Zr99": [8.72, 0.71, 4.54], "Zr100": [6.85, 9.54, 0.31], "Zr101": [3.47, 3.27, 2.59], "Zr102": [7.64, 8.94, 3.62], "Zr103": [0.59, 4.82, 2.38], "Zr104": [3.64, 8.48, 8.39], "Zr105": [9.83, 7.77, 0.8], "Zr106": [5.68, 9.64, 5.95], "Zr107": [8.45, 10.87, 7.6], "Zr108": [7.38, 7.28, 7.28], "B109": [2.15, 6.0, 10.92]}}, "gap_in_hse06_ev": 5.5, "gap_in_r2scan_ev": 4.24, "levels": [{"charges": "+3/+2", "above_valence_edge_in_hse06_ev": 3.91, "below_conduction_edge_in_hse06_ev": 1.58, "above_valence_edge_in_r2scan_ev": 3.09, "notes_on_hse06": ["Here the spin changes on the atoms beside the B, and hardly on the B itself."]}, {"charges": "+2/+1", "above_valence_edge_in_hse06_ev": 4.2, "below_conduction_edge_in_hse06_ev": 1.3, "above_valence_edge_in_r2scan_ev": 3.63, "notes_on_hse06": ["Here a carrier lies mainly on the film's atoms beyond the defect's first neighbours at charge +1, in a trap that the film has anyway or that the defect made."]}], "vertical_levels": [{"from_charge": "+2", "to_charge": "+3", "above_valence_edge_in_hse06_ev": 2.2, "below_conduction_edge_in_hse06_ev": 3.3}], "states_in_hse06": [{"charge": "+3", "unpaired_electrons": 0, "lowest_of_the_charges_tried_at_fermi_levels": "below 3.91 eV", "formation_energy_in_r2scan_ev": -7.62, "correction_included_in_hse06_ev": 1.3, "bonds_of_the_added_B": "O at 1.39, O at 1.45, O at 1.51, O at 1.54 Å", "unpaired_electrons_tried_in_either_method": [0], "starts": {"HSE06": 1, "r²SCAN": 11}, "largest_force_ev_per_angstrom": 0.016, "relaxed_positions_of_atoms_that_moved_over_0.15_angstrom": {"O1": [5.98, 7.03, 2.68], "O2": [11.61, 11.39, 11.05], "O3": [-0.04, 6.0, 7.61], "O4": [7.37, 10.51, 5.01], "O5": [2.26, 9.39, 10.32], "O9": [11.02, 8.82, 1.82], "O11": [1.21, 10.55, 6.53], "O12": [5.25, 4.51, 2.54], "O14": [5.46, 5.48, 10.89], "O16": [4.85, 4.56, 8.46], "O17": [9.4, 10.18, 3.32], "O18": [1.42, 6.15, 5.62], "O19": [3.06, 11.64, 11.49], "O21": [5.0, 1.32, 9.35], "O22": [7.77, 8.54, 1.38], "O24": [4.66, 10.01, 1.28], "O25": [0.94, 4.83, -0.86], "O26": [0.69, 2.4, 0.02], "O27": [0.69, 9.62, 4.02], "O28": [0.73, 5.98, 1.26], "O30": [10.11, 5.27, 4.42], "O31": [0.67, 7.16, 10.91], "O32": [3.0, 3.0, 9.97], "O33": [4.53, 0.31, 5.28], "O34": [3.72, 7.36, 10.27], "O35": [8.74, 6.22, 6.13], "O37": [2.44, 9.16, 1.89], "O39": [6.33, 1.49, 3.63], "O40": [2.2, 7.61, 7.74], "O44": [0.06, 8.24, 6.23], "O46": [8.87, 7.41, 3.52], "O49": [6.89, 3.64, 9.95], "O50": [3.46, 2.22, 7.42], "O51": [9.87, -0.28, 8.98], "O52": [9.77, 9.34, 11.06], "O53": [7.39, 5.27, 4.05], "O54": [0.62, 3.38, 5.45], "O55": [2.47, 0.54, 8.93], "O56": [6.54, 3.23, 6.81], "O59": [2.02, 1.15, 4.85], "O60": [10.03, 3.81, 2.05], "O61": [9.16, 3.14, 11.65], "O62": [11.59, 11.37, 2.23], "O63": [10.1, 5.77, 11.95], "O64": [7.02, 10.73, 2.1], "O65": [3.89, 1.32, 2.73], "O66": [3.8, 9.9, 6.93], "O67": [3.66, 7.01, 1.02], "O69": [7.59, 5.11, 1.5], "O70": [4.75, 9.95, 9.57], "O71": [2.72, 3.79, 0.9], "O72": [10.48, 1.55, 4.46], "Si74": [10.15, 10.81, 10.56], "Si75": [8.68, 6.15, 4.5], "Si76": [4.94, 6.93, 11.26], "Si79": [4.78, 1.42, 4.15], "Si80": [2.13, 3.55, 11.22], "Si81": [6.52, 5.5, 2.68], "Si83": [8.96, 4.45, 0.97], "Si84": [6.07, 4.94, 9.47], "Si85": [2.15, 10.99, 10.33], "Si86": [0.94, 7.09, 6.93], "Si88": [3.52, 1.86, 9.02], "Si89": [0.22, 9.71, 5.59], "Si90": [10.99, 10.01, 2.96], "Zr92": [7.64, 2.04, 10.69], "Zr95": [1.9, 7.95, 0.21], "Zr96": [2.97, 11.08, 1.68], "Zr98": [10.2, 1.64, 1.15], "Zr100": [6.4, 9.74, 0.34], "Zr101": [3.57, 3.56, 2.66], "Zr102": [7.49, 8.98, 3.55], "Zr103": [0.5, 4.67, 2.72], "Zr104": [3.81, 8.49, 8.48], "Zr105": [9.54, 7.92, 0.8], "B109": [0.6, 5.82, 11.45]}}, {"charge": "+2", "unpaired_electrons": 1, "carriers": "on or beside the defect", "lowest_of_the_charges_tried_at_fermi_levels": "above 3.91 eV and below 4.20 eV", "formation_energy_in_r2scan_ev": -4.53, "correction_included_in_hse06_ev": 0.62, "bonds_of_the_added_B": "O at 1.34, O at 1.39, O at 1.39 Å", "atoms_with_most_spin": [{"atom": "Zr95", "spin": 0.59, "from_the_added_atom_angstrom": 2.7, "bonds": "O at 2.08, O at 2.18, O at 2.20, O at 2.22, O at 2.23, O at 2.39 Å"}], "unpaired_electrons_tried_in_either_method": [1], "starts": {"HSE06": 2, "r²SCAN": 23}, "largest_force_ev_per_angstrom": 0.025, "relaxed_positions_of_atoms_that_moved_over_0.15_angstrom": {"O1": [6.07, 7.11, 2.73], "O2": [11.65, 11.39, 11.0], "O4": [7.37, 10.5, 5.01], "O5": [2.26, 9.45, 9.95], "O8": [6.34, 8.0, 11.18], "O9": [11.16, 8.88, 1.86], "O11": [1.21, 10.66, 6.48], "O12": [5.06, 4.7, 2.68], "O14": [5.43, 5.53, 10.9], "O18": [1.3, 6.14, 5.6], "O19": [3.1, 11.72, 11.31], "O21": [5.08, 1.33, 9.36], "O22": [7.92, 8.47, 1.44], "O23": [2.38, 5.03, 3.56], "O24": [4.89, 10.06, 0.94], "O25": [1.36, 4.96, -0.74], "O26": [0.7, 2.53, -0.06], "O27": [0.69, 9.75, 3.99], "O28": [0.73, 5.85, 1.41], "O30": [9.9, 5.22, 4.48], "O31": [0.91, 7.18, 11.09], "O32": [3.06, 3.03, 9.89], "O33": [4.57, 0.33, 5.29], "O34": [3.85, 7.52, 10.27], "O35": [8.69, 6.24, 6.24], "O40": [2.23, 7.55, 7.68], "O43": [1.31, 2.76, 2.9], "O44": [0.11, 8.32, 6.21], "O48": [8.25, 8.98, 8.03], "O49": [6.85, 3.65, 9.97], "O50": [3.6, 2.24, 7.39], "O51": [9.91, -0.28, 8.97], "O52": [9.7, 9.37, 11.09], "O53": [7.22, 5.33, 4.22], "O54": [0.55, 3.54, 5.17], "O55": [2.5, 0.62, 8.81], "O60": [9.96, 3.83, 2.04], "O61": [9.11, 3.21, 11.64], "O62": [11.33, 11.48, 2.17], "O63": [9.73, 5.92, 12.04], "O65": [3.97, 1.32, 2.75], "O66": [3.78, 9.9, 6.86], "O67": [3.82, 7.22, 1.02], "O69": [7.43, 4.86, 1.7], "O70": [4.77, 10.0, 9.5], "O71": [2.96, 3.54, 0.87], "O72": [10.49, 1.47, 4.56], "Si74": [10.17, 10.83, 10.55], "Si75": [8.55, 6.17, 4.61], "Si76": [5.06, 7.03, 11.24], "Si80": [2.31, 3.5, 11.23], "Si81": [6.44, 5.52, 2.8], "Si82": [0.83, 2.15, 4.38], "Si83": [8.84, 4.51, 1.01], "Si85": [2.17, 11.03, 10.2], "Si86": [0.92, 7.12, 6.92], "Si88": [3.61, 1.88, 8.98], "Si89": [0.23, 9.79, 5.56], "Si90": [10.95, 10.09, 2.95], "Zr92": [7.66, 2.07, 10.69], "Zr95": [2.1, 8.33, 0.2], "Zr97": [10.36, 4.93, 6.6], "Zr100": [6.74, 9.65, 0.24], "Zr101": [3.54, 3.52, 2.73], "Zr102": [7.5, 8.95, 3.54], "Zr103": [0.36, 4.57, 2.87], "Zr104": [3.76, 8.55, 8.47], "Zr105": [9.69, 7.85, 0.81], "Zr107": [8.57, 10.9, 7.67], "Zr108": [7.37, 7.4, 7.41], "B109": [1.2, 5.94, 11.64]}}, {"charge": "+1", "unpaired_electrons": 0, "carriers": "some trapped elsewhere in the film", "lowest_of_the_charges_tried_at_fermi_levels": "above 4.20 eV", "formation_energy_in_r2scan_ev": -0.89, "correction_included_in_hse06_ev": 0.45, "bonds_of_the_added_B": "O at 1.34, O at 1.38, O at 1.39 Å", "trapped_pairs": [{"what": "a pair of electrons", "mainly_on": [{"atom": "Zr95", "share": 0.25, "from_the_added_atom_angstrom": 2.8, "bonds": "O at 2.09, O at 2.17, O at 2.18, O at 2.21, O at 2.23, O at 2.42 Å"}, {"atom": "Si85", "share": 0.21, "from_the_added_atom_angstrom": 5.2, "bonds": "O at 1.65, O at 1.68, O at 1.71, O at 1.76 Å"}, {"atom": "Zr96", "share": 0.17, "from_the_added_atom_angstrom": 5.9, "bonds": "O at 1.87, O at 2.02, O at 2.07, O at 2.21 Å"}]}], "other_minima": [{"uncorrected_energy_over_this_in_hse06_ev": 0.71, "unpaired_electrons": 0, "carriers": "on or beside the defect"}], "unpaired_electrons_tried_in_either_method": [0, 2], "starts": {"HSE06": 2, "r²SCAN": 36}, "largest_force_ev_per_angstrom": 0.015, "relaxed_positions_of_atoms_that_moved_over_0.15_angstrom": {"O1": [6.03, 7.13, 2.69], "O2": [11.72, 11.39, 11.07], "O4": [7.36, 10.5, 4.95], "O5": [2.16, 9.36, 9.76], "O8": [6.37, 8.02, 11.19], "O9": [11.23, 8.93, 1.87], "O10": [3.68, 5.17, 5.85], "O11": [1.19, 10.7, 6.48], "O12": [5.03, 4.7, 2.66], "O13": [7.08, -0.28, 10.11], "O14": [5.45, 5.57, 10.9], "O15": [6.43, 10.92, 7.6], "O16": [4.91, 4.72, 8.42], "O19": [3.3, 12.13, 10.97], "O21": [5.18, 1.32, 9.42], "O23": [2.35, 5.01, 3.54], "O24": [4.99, 10.26, 0.66], "O25": [1.47, 5.03, -0.62], "O26": [0.69, 2.59, -0.06], "O27": [0.71, 9.78, 4.0], "O28": [0.66, 5.87, 1.48], "O30": [9.82, 5.2, 4.47], "O31": [1.0, 7.22, 11.17], "O32": [3.04, 3.11, 9.83], "O33": [4.57, 0.33, 5.31], "O34": [3.88, 7.59, 10.26], "O35": [8.66, 6.26, 6.22], "O36": [5.33, 9.39, 3.83], "O37": [2.83, 9.45, 1.97], "O39": [6.37, 1.4, 3.58], "O40": [2.27, 7.44, 7.59], "O43": [1.29, 2.73, 2.92], "O44": [0.13, 8.35, 6.22], "O48": [8.27, 8.97, 8.03], "O49": [6.85, 3.67, 9.97], "O51": [9.96, -0.3, 9.0], "O52": [9.75, 9.39, 11.15], "O53": [7.16, 5.36, 4.21], "O54": [0.49, 3.57, 5.14], "O55": [2.49, 0.47, 8.82], "O59": [2.1, 1.47, 5.08], "O60": [9.92, 3.83, 2.05], "O61": [9.08, 3.24, 11.62], "O63": [9.74, 5.94, 12.04], "O65": [3.91, 1.31, 2.75], "O67": [3.8, 7.27, 0.99], "O69": [7.41, 4.89, 1.69], "O71": [3.0, 3.45, 0.87], "O72": [10.51, 1.44, 4.62], "Si73": [2.7, 5.91, 4.86], "Si74": [10.26, 10.83, 10.58], "Si75": [8.5, 6.18, 4.6], "Si76": [5.07, 7.07, 11.24], "Si79": [4.83, 1.39, 4.14], "Si80": [2.34, 3.51, 11.23], "Si81": [6.4, 5.54, 2.77], "Si83": [8.83, 4.53, 1.0], "Si85": [2.29, 10.89, 10.36], "Si87": [5.87, 11.07, 9.14], "Si88": [3.57, 1.69, 9.28], "Zr91": [4.66, 3.71, 6.77], "Zr92": [7.65, 2.09, 10.66], "Zr94": [4.19, 8.14, 2.86], "Zr95": [2.17, 8.52, 0.12], "Zr96": [3.44, 11.19, 1.15], "Zr97": [10.3, 4.94, 6.58], "Zr100": [6.86, 9.65, 0.18], "Zr101": [3.52, 3.49, 2.75], "Zr102": [7.49, 8.95, 3.51], "Zr103": [0.31, 4.54, 2.91], "Zr107": [8.6, 10.89, 7.72], "Zr108": [7.36, 7.42, 7.41], "B109": [1.26, 5.98, 11.74]}}]}